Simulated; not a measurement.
{"formula": "BN", "space_group": "P6_3mc", "property": "spin–orbit splittings at the band edges", "method": {"name": "r²SCAN with spin–orbit coupling", "program": "dft", "known_error": "In our tests on 11 semiconductors with no atom heavier than tellurium, r²SCAN's split-off energies were typically 5% under the measured ones (in Carrier and Wei, arXiv:cond-mat/0403409), while its gaps are usually too narrow, and its spin splittings have had only one test against measurement (Sakano et al., arXiv:1205.3005)."}, "notes": ["The bands, and so the gap, were made self-consistent with spin–orbit coupling, with no atom moved.", "The remaining notes are on the crystal's structure and ground state.", "The gap in r²SCAN is typically 20 to 30% too narrow, by our tests."], "values": {"r²SCAN_gap_without_the_coupling_eV": 5.75, "r²SCAN_gap_with_the_coupling_eV": 5.75, "valence_top_at": "Γ", "conduction_bottom_at": "K", "valence_spin_splitting_meV": 0, "valence_spin_splitting_coefficient_α_eV_Å": "under 0.05", "conduction_spin_splitting_meV": 0}, "measured": ["Measured on BN (hexagonal, P63/mmc): band gap 6.4 eV (approximate).", "Measured on BN (phase not stated): band gap 6.4 eV (300 K, indirect)."], "structure": {"cell": {"a": 2.544, "c": 4.208}, "sites": [["B", "2b", "1/3", "2/3", 0], ["N", "2b", "1/3", "2/3", 0.3746]], "relaxed_in": "r²SCAN", "starting_structure": "a calculated one from the Materials Project"}, "ground_state": {"method": "r²SCAN", "program": "dft", "energy_above_hull_meV_per_atom": 78, "magnetic_order": "none"}, "notes_on_the_results": {"notes": ["Without the coupling, the valence edge at Γ has three levels within 270 meV. With it, the second pair of levels there lies 14 meV lower than the first, and the third 278 meV lower. The closest fit to one threefold level has a split-off energy of 22 meV. That doesn't count as a value, since unrelated levels can fit so small an energy by chance.", "Without the coupling, the conduction edge isn't a threefold level that lies clear of the other bands, so it gets no split-off energy.", "Spins at the valence edge: the band's two branches lie within 1 meV of each other. Near Γ they have no splitting that is linear in k, or one with a coefficient under 0.05 eV Å.", "Spins at the conduction edge: the band's two branches lie within 1 meV of each other. The edge is a valley away from the k-points at which time reversal makes them meet, so it has no Rashba coefficient.", "The remaining notes are on the crystal's structure and ground state.", "The crystal lies 78 meV per atom above another structure of this formula, a measured one (COD 9008997) in space group P6_3/mmc, whose strongest bonds, judged by their lengths, form layers."]}, "run_times": {"this_property": ["r²SCAN+SOC single point with band energies (4 atoms, 486 k-points, with a search for the band edges): 9 s on 4 vCPUs (AMD EPYC)."]}}